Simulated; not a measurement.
{"formula": "C18H10F6", "space_group": "P-1", "property": "electric field gradients and quadrupole couplings", "method": {"name": "r²SCAN+rVV10", "program": "dft", "known_error": "In our tests on 74 crystals, 83 quadrupole couplings of various elements lay typically 10% from the measured ones, and within 25% four times in five, though small ones can be far off."}, "notes": ["The gradients are for atoms at rest. Vzz is the tensor's principal value of largest size. A coupling is the size of eQVzz/h, for the isotope's tabulated quadrupole moment Q (Stone, IAEA, INDC(NDS)-0833, 2021). A site's number counts its element's sites in the structure's order.", "Our tests had no ²H. Where water or a CH₃, NH₃ or NH₄ group turns, a measured coupling is an average, and can be far smaller."], "caution": "Some of these results are doubtful; see the notes after them.", "values": {"sites": {"C1": {"Vzz_1e21_V_per_m2": 1.3, "asymmetry": 0.17}, "C2": {"Vzz_1e21_V_per_m2": 1.17, "asymmetry": 0.21}, "C3": {"Vzz_1e21_V_per_m2": -4.07, "asymmetry": 0.93}, "C4": {"Vzz_1e21_V_per_m2": 2.1, "asymmetry": 0.73}, "C5": {"Vzz_1e21_V_per_m2": -4.16, "asymmetry": 0.91}, "C6": {"Vzz_1e21_V_per_m2": -4.22, "asymmetry": 0.8}, "C7": {"Vzz_1e21_V_per_m2": 1.37, "asymmetry": 0.24}, "C8": {"Vzz_1e21_V_per_m2": 3.13, "asymmetry": 0.19}, "C9": {"Vzz_1e21_V_per_m2": 2.84, "asymmetry": 0.39}, "H1": {"Vzz_1e21_V_per_m2": 2.84, "asymmetry": 0.09, "Vzz_axis": "towards a neighbouring C", "isotope": "2H", "quadrupole_coupling_size_MHz": 0.196, "highest_NQR_line_MHz": 0.151}, "H2": {"Vzz_1e21_V_per_m2": 2.88, "asymmetry": 0.08, "Vzz_axis": "towards a neighbouring C", "isotope": "2H", "quadrupole_coupling_size_MHz": 0.199, "highest_NQR_line_MHz": 0.153}, "H3": {"Vzz_1e21_V_per_m2": 2.81, "asymmetry": 0.06, "Vzz_axis": "towards a neighbouring C", "isotope": "2H", "quadrupole_coupling_size_MHz": 0.194, "highest_NQR_line_MHz": 0.149}, "H4": {"Vzz_1e21_V_per_m2": 2.84, "asymmetry": 0.06, "Vzz_axis": "towards a neighbouring C", "isotope": "2H", "quadrupole_coupling_size_MHz": 0.196, "highest_NQR_line_MHz": 0.15}, "H5": {"Vzz_1e21_V_per_m2": 2.92, "asymmetry": 0.08, "Vzz_axis": "towards a neighbouring C", "isotope": "2H", "quadrupole_coupling_size_MHz": 0.201, "highest_NQR_line_MHz": 0.155}, "F1": {"Vzz_1e21_V_per_m2": 27.7, "asymmetry": 0.21}, "F2": {"Vzz_1e21_V_per_m2": 27.3, "asymmetry": 0.2}, "F3": {"Vzz_1e21_V_per_m2": 27.4, "asymmetry": 0.23}}}, "structure": {"cell": {"a": 6.863, "b": 6.958, "c": 7.226, "alpha": 87.67, "beta": 79.6, "gamma": 78.7}, "sites": [["C", "2i", 0.0207, 0.3215, 0.2956], ["C", "2i", 0.0241, 0.2357, 0.9674], ["C", "2i", 0.1197, 0.2524, 0.1204], ["C", "2i", 0.1208, 0.1563, 0.785], ["C", "2i", 0.1866, 0.7019, 0.9921], ["C", "2i", 0.1869, 0.6207, 0.6799], ["C", "2i", 0.2956, 0.6294, 0.8218], ["C", "2i", 0.3215, 0.1106, 0.7153], ["C", "2i", 0.3997, 0.023, 0.5359], ["H", "2i", 0.0174, 0.1291, 0.696], ["H", "2i", 0.104, 0.3317, 0.4072], ["H", "2i", 0.2932, 0.9892, 0.4529], ["H", "2i", 0.431, 0.1391, 0.7963], ["H", "2i", 0.4579, 0.5846, 0.7997], ["F", "2i", 0.2865, 0.5544, 0.5103], ["F", "2i", 0.2899, 0.7146, 0.1314], ["F", "2i", 0.3213, 0.195, 0.0985]], "relaxed_in": "r²SCAN+rVV10", "starting_structure": "a measured one from the Crystallography Open Database"}, "ground_state": {"method": "r²SCAN+rVV10", "program": "dft", "energy_above_hull_meV_per_atom": 291, "magnetic_order": "none"}, "notes_on_the_results": {"notes": ["Where the asymmetry is near 1, Vzz's sign and axis say little.", "The remaining notes are on the crystal's structure and ground state.", "Its volume ends 6% smaller than in the measured structure from which it began. The calculation leaves out thermal and zero-point expansion.", "In our tests on crystals of molecules, so narrow a gap in r²SCAN+rVV10 was typically 25 to 40% narrower than HSE06's, which may itself be too narrow."]}, "run_times": {"this_property": ["r²SCAN+rVV10 single point with electric field gradients (34 atoms, 140 k-points): 11 s on 16 vCPUs (AMD EPYC)."]}}